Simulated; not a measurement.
{"formula": "SrPb2P2", "space_group": "R-3m", "property": "band gap", "method": {"name": "HSE06, without phonons or spin–orbit coupling, but for the values that name the coupling", "program": "dft", "known_error": "In our tests on 27 semiconductors to which it gave under 1 eV, HSE06 missed the measured gap by 0.2 eV on average."}, "notes": ["The change that spin–orbit coupling makes to the gap is from HSE06 made self-consistent with it.", "The gap with the coupling is the one to compare with measurement.", "In our tests on 16 gaps under 4 eV, HSE06 with the coupling was 0.2 eV narrower than measured on average, and it can be 1 eV narrower in an ionic crystal.", "The remaining notes are on the crystal's structure and ground state.", "The ground state's two gaps alone don't show whether spin–orbit coupling has inverted the bands."], "caution": "Some of these results are doubtful; see the notes after them.", "structure": {"cell": {"a": 4.175, "c": 28.167}, "sites": [["Sr", "3a", 0, 0, 0], ["Pb", "6c", 0, 0, 0.2166], ["P", "6c", 0, 0, 0.4006]], "relaxed_in": "r²SCAN+rVV10", "starting_structure": "a calculated one from the Alexandria database"}, "values": {"band_gap_eV": 0.41, "gap_type": "direct", "valence_top_at": "Γ", "conduction_bottom_at": "Γ", "least_direct_gap_eV": 0.41, "band_gap_with_spin_orbit_eV": 0.19, "least_direct_gap_with_spin_orbit_eV": 0.19}, "ground_state": {"method": "r²SCAN+rVV10", "program": "dft", "energy_above_hull_meV_per_atom": 0, "band_gap_eV": 0.27, "band_gap_with_spin_orbit_eV": 0.06, "magnetic_order": "none"}, "notes_on_the_results": {"notes": ["In so narrow a gap the coupling may have inverted the bands, which this calculation doesn't check."]}, "run_times": {"this_property": ["HSE06 single point with band energies, 2 runs (5 atoms, 121 k-points): 15 s (bands at 3 k-points) and 17 s (bands at 4 k-points) on 16 vCPUs (AMD EPYC).", "HSE06+SOC single point (5 atoms, 121 k-points): 57 s on 16 vCPUs (AMD EPYC).", "HSE06+SOC single point with band energies, 2 runs (5 atoms, 121 k-points, bands at 3 k-points): 72 s to 3.0 min each on 16 vCPUs.", "Together these used 92 vCPU-minutes."]}}